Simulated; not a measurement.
{"formula": "Rb2CaPbSb2", "space_group": "Ibam", "property": "Mössbauer parameters", "of": {"nucleus": "121Sb"}, "method": {"name": "r²SCAN+rVV10", "program": "dft", "known_error": "In our tests its isomer shifts missed 16 measured ones by 0.5 mm/s on average, and its quadrupole couplings missed 83 measured ones of various elements, three of them Sb's, by 10% in the median."}, "notes": ["The parameters are for atoms at rest. Velocities are for the γ ray of 37.13 keV. The coupling is eQVzz, for the ground level's tabulated quadrupole moment Q of −543 mb (Stone, IAEA, INDC(NDS)-0833, 2021).", "The isomer shift is against InSb, from the density at the nucleus by a straight line that is fitted to the measured shifts of 16 sites. In our tests that line put InSb itself at +0.47 mm/s, and not at zero. How well it ranks similar crystals hasn't been tested.", "Spin–orbit coupling is left out, which can move the gradients at and beside Pb and Sb. In our tests it moved some heavy elements' by next to nothing, and Bi's in Bi₂Se₃ by over half.", "Where the asymmetry is near 1, the signs and Vzz's axis say little.", "The remaining notes are on the crystal's structure and ground state.", "Without spin–orbit coupling, the gap in r²SCAN+rVV10 of a compound of Pb, Bi or Po can be far wider than the real one, as it is in PbTe and Bi₂Te₃."], "structure": {"cell": {"a": 7.418, "b": 17.129, "c": 7.57}, "sites": [["Rb", "8j", 0.2281, 0.3219, 0], ["Ca", "4a", 0, 0, 0.25], ["Pb", "4b", 0.5, 0, 0.25], ["Sb", "8j", 0.2405, 0.1041, 0]], "relaxed_in": "r²SCAN+rVV10", "starting_structure": "a calculated one from the Alexandria database"}, "values": {"sites": {"Sb": {"isomer_shift_mm_per_s": 0.27, "quadrupole_coupling_mm_per_s": -7.71, "Vzz_1e21_V_per_m2": 17.6, "asymmetry": 0.95, "Vzz_axis": "at 87° to its shortest bond (to Ca)"}}}, "ground_state": {"method": "r²SCAN+rVV10", "program": "dft", "energy_above_hull_meV_per_atom": 27, "magnetic_order": "none"}, "notes_on_the_results": {"notes": ["By Löwdin's projections, Sb's valence shell holds 1.70 s and 4.15 p electrons, of which the p orbital along the axis of Vzz holds 1.22 electrons, and the two across it 1.46 each on average. These counts move charge from anions to cations, so they compare only between sites with like neighbours, and to about 0.03 electron. In our tests such counts followed large changes of a gradient, but not always those of about 10%. In a few test crystals an s electron was worth about −19 mm/s of shift, and a p electron +1."]}, "run_times": {"this_property": ["r²SCAN+rVV10 single point with electric field gradients (12 atoms, 75 k-points): 31 s on 4 vCPUs (Intel Xeon).", "r²SCAN+rVV10 single point (12 atoms, 75 k-points): 49 s on 4 vCPUs (Intel Xeon).", "Together these used 5.3 vCPU-minutes."]}}